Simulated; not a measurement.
{"formula": "Ca3Au4Al2", "space_group": "C2/m", "property": "optical response and colour of a metal", "method": {"name": "r²SCAN", "program": "dft", "known_error": "In our tests on 21 metals, its reflectance near 633 nm missed the measured one by 4 percentage points in the median, but by 19 to 28 in copper, TiN and AuAl₂, and in an earlier test by 38 in VN."}, "notes": ["The spectrum is that of independent particles, without local fields or spin–orbit coupling. The free electrons' damping isn't calculated, but taken as 0.1 eV. The transitions between bands are smeared by 0.1 eV, and their lifetimes, which would smooth peaks and dips, are left out.", "A reflectance is a flat surface's at normal incidence, and the colour is that of its mirror reflection in daylight. They and ε are means over polarisations. The film is free-standing and has that mean ε, and the sunlight is AM1.5G. The sphere is far smaller than the wavelength, and a value for a range is a mean over photon energy.", "r²SCAN puts the filled d bands of Au too high, so any transitions from them begin too low, in a true metal by some tenths of an eV.", "The lowest plasmon is taken as the first energy at which ε₁ rises through zero with an ε₂ under 2, or under 5 if that zero is sharp. The strongest peak of energy loss can lie far higher. Over 8 eV ε₁ often grazes zero, so the plasmon can be many eV wide, and another zero could have counted. Its energy hasn't been tested against measurement."], "structure": {"cell": {"a": 11.108, "b": 4.489, "c": 8.715, "beta": 113.47}, "sites": [["Ca", "2a", 0, 0, 0], ["Ca", "4i", 0.3678, 0, 0.3036], ["Au", "4i", 0.0924, 0, 0.4153], ["Au", "4i", 0.2809, 0, 0.9196], ["Al", "4i", 0.332, 0, 0.6584]], "relaxed_in": "r²SCAN", "starting_structure": "a calculated one from the Alexandria database"}, "values": {"unscreened_plasma_energy_of_free_electrons_eV": 4.01, "least_unscreened_plasma_energy_over_polarisations_eV": 3.2, "polarisation_of_plasmon_and_onset": "in the direction in which the crystal conducts best", "lowest_plasmon_eV": 9.17, "interband_onset_eV": null, "reflectance_percent": {"450 nm": 60, "550 nm": 58, "633 nm": 61, "650 nm": 62}, "permittivity_at_633_nm": {"ε1": -7.2, "ε2": 13}, "interband_ε2": {"0.5 eV": 76, "0.75 eV": 58, "1 eV": 37, "1.25 eV": 26, "1.5 eV": 19, "2 eV": 13, "3 eV": 6.4, "5 eV": 5.3}, "plasmonic_quality_−ε1/ε2_at_633_nm": 0.56, "colour_CIELAB": {"L*": 81, "a*": 1, "b*": -1, "C*": 1}, "sunlight_absorbed_by_an_opaque_piece_percent": 34, "daylight_through_a_10_nm_film_percent": 32, "width_of_hyperbolic_range_eV": 0.0, "absorption_of_a_small_sphere_in_water_um2_per_um3": {"400 to 700 nm": 25, "700 to 1350 nm": 5.2}, "mean_interband_ε2_from_800_to_2500_nm": 41}, "ground_state": {"method": "r²SCAN", "program": "dft", "energy_above_hull_meV_per_atom": 6, "magnetic_order": "none"}, "notes_on_the_results": {"notes": ["The free electrons' plasma energy is 4.01 eV (4.9 along b, 3.8 at 21° from c and 3.2 at 44° from a). The plasmon is given for light polarised in the direction in which the crystal conducts best. That polarisation's ε₁ first rises through zero at 4.63 eV, but with an ε₂ of 4.7 that is too damped to count as a plasmon. With such a loss a zero counts only if its width is under a fifth of its energy, and this one's width is more than that energy. The lowest zero that is sharp, or has little loss, is the plasmon at 9.17 eV.", "Up to 8 eV, the mean ε₂ of the transitions between bands has a local peak of 5.5 at 5.6 eV. For light polarised in the direction in which the crystal conducts best, the ε₂ of the transitions between bands is already over 1 at 0.3 eV, the lowest energy that is looked at, so no onset is given. A clear window, in which it stays under 1 just above the plasmon, is looked for only where the plasmon lies under 5 eV.", "At 633 nm, by axis, ε is −11 + 12i along c, −5.9 + 13i perpendicular to the bc plane and −5.2 + 14i along b. Depending on the polarisation, the reflectance runs from 57 to 68%, a contrast of 11 points.", "Between 0.5 and 5 eV, a small sphere of it in water absorbs with its most prominent peak at 3.53 eV, where its cross-section for each volume is 84 μm² per μm³ and ε is −2.3 + 3.6i for the polarisation that absorbs most. The sphere's plasmon needs ε₁ near −3.5 and a small ε₂.", "From 3.92 eV to 4.62 eV, ε₁ is negative for one polarisation and positive for another, and that is the widest of several such stretches. But to count as hyperbolic it has to be larger in size than ε₂ in both, and no such range is 0.05 eV wide. Within that stretch it comes nearest at 4.12 eV, where ε is −0.83 + 4.3i along b and 0.79 + 4.0i nearly perpendicular to the ab plane."]}, "run_times": {"this_property": ["r²SCAN single point with independent-particle optics (9 atoms, 375 k-points, 130 bands, k·p interpolation between the k-points): 48 s on 16 vCPUs (AMD EPYC)."]}}